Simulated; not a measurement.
{"formula": "C7H14ClN10O6Pr", "space_group": "P-1", "property": "relaxed structure and formation energy", "method": {"name": "r²SCAN+rVV10", "program": "our DFT code", "known_error": "On molecular and organic crystals with hydrogen in our tests, none with a Hubbard U, it put 14 formation energies 0.1 eV per atom below their measured enthalpies, and made volumes 5% too small, on average. Its competing phases and elements may have used any of our builds. Put on one zero, their energies agreed within 0.13 meV per atom in nine of ten, but about one magnetic run in fifty ended in another state."}, "notes": ["The hull is built from a list of measured and predicted phases of these elements, in the same method. Most of those were relaxed by a learned potential and then loosely by DFT, which in a few left the potential's cell as it was.", "The formation energy leaves out zero-point energy, which matters with so much hydrogen, and in our tests those of compounds rich in N–H bonds lay 0.06 to 0.19 eV per atom below their measured enthalpies.", "An organic compound can lie far above the hull and still keep, since its bonds change only over high barriers.", "The groups are judged by their atoms' distances, and leave out bonds to metals.", "A label such as C1 counts that element's sites, in the structure's order.", "Our list of phases has no other structure of this formula, so none was compared.", "Pr is calculated as trivalent, with its 4f electrons held in the core, so their moment and levels are left out. Its PAW file is pslibrary's, regenerated with an added f projector that was set by agreement with VASP.", "Holding 4f in the core leaves false steps in formation energy from one lanthanide to the next. In our tests against measurement, and relative to La₂O₃, the sesquioxides in plain r²SCAN are bound too weakly by 0.4 eV for each Pr, 0.25 for Nd and 0.1 for Sm, and too strongly by up to 0.1 for Tb to Er and 0.2 for Tm. Gd's and Lu's, with 4f in the valence, are 0.15 and 0.2 too weak on that scale. The steps are smaller in alloys. The energy above the hull mostly cancels these steps. A frozen 4f shell overstates the lanthanides' contraction. In our r²SCAN tests against measured cells, insulators' volumes were typically 2% too large with Pr or Nd and 1 to 2% too small with Dy to Tm, against 0.5% too large with Y, La or Lu. Pr's filled 4f level can really lie above the anions' bands, and narrow the gap greatly. Pr₂O₃'s measured optical gap is 3.9 eV (quoted by Boust et al., arXiv:2110.00400), while in our test HSE06 gave 5.3 with Pr's 4f shell frozen.", "The gap in r²SCAN+rVV10 is usually too narrow, unless a real 4f level lies inside it."], "caution": "Some of these results are doubtful; see the notes after them.", "values": {"formation_energy_eV_per_atom": -0.578, "energy_above_hull_meV_per_atom": 208, "band_gap_eV": 4.23, "gap_is_direct": true, "least_direct_gap_eV": 4.23, "density_g_per_cm3": 2.28, "volume_Å3_per_atom": 9.53, "magnetic_order_without_4f_moments": "none", "covalent_groups_of_non_metals_per_formula_unit": {"C3H4N5O2": 2, "CH4O": 1, "H2O": 1}, "dimensions_of_bonding": 2, "is_polar": false, "nearest_neighbours_Å": {"O–H": 0.98, "N–H": 1.02, "C–H": 1.08, "C–O": 1.25, "N–N": 1.28, "C–N": 1.33, "H–Cl": 2.15, "Pr–O": 2.4}, "neighbours": {"Pr": "7 O (6 at 2.40 to 2.55 and 1 at 2.96 Å), 1 N at 2.77 Å and 1 Cl at 2.88 Å [1 more N at 3.56 Å]", "C1 and C2": "2 O at 1.25 to 1.26 Å (123 to 126° apart) and 1 C at 1.52 to 1.53 Å", "C3 and C4": "2 H at 1.08 to 1.09 Å (108 to 109° apart), 1 N at 1.44 Å and 1 C at 1.52 to 1.53 Å (N–C–C 112 to 113°)", "C5": "3 H at 1.09 Å and 1 O at 1.44 Å", "C6 and C7": "3 N at 1.33 to 1.35 Å", "O1, O2 and O4": "1 C at 1.25 to 1.26 Å and 1 Pr at 2.40 to 2.49 Å", "O3": "1 C at 1.26 Å and 2 Pr at 2.50 and 2.96 Å", "O5": "1 H at 1.01 Å, 1 C at 1.44 Å and 1 Pr at 2.55 Å", "O6": "2 H at 0.98 Å (105° apart) and 1 Pr at 2.48 Å", "N1, N2 and N3": "2 N at 1.28 to 1.35 Å (106 to 112° apart)", "N4 and N6": "2 C at 1.35 to 1.44 Å and 1 N at 1.35 Å", "N5": "2 N at 1.28 and 1.35 Å (112° apart) and 1 Pr at 2.77 Å", "N7 and N8": "1 C at 1.33 to 1.34 Å and 1 N at 1.34 to 1.35 Å (C–N–N 105 to 106°)", "N9 and N10": "2 H at 1.02 to 1.03 Å (115 to 117° apart) and 1 C at 1.34 Å", "H1, H3, H5, H6, H7, H8 and H10": "1 C at 1.08 to 1.09 Å", "H2": "1 O at 1.01 Å, facing 1 N at 1.67 Å (O–H···N 163°)", "H4": "1 O at 0.98 Å, facing 1 O at 1.72 Å (O–H···O 176°)", "H9": "1 O at 0.98 Å, facing 1 Cl at 2.15 Å (O–H···Cl 161°)", "H11 and H13": "1 N at 1.02 Å, facing 1 Cl at 2.25 to 2.45 Å (N–H···Cl 156 to 169°)", "H12": "1 N at 1.03 Å, facing 1 N at 1.86 Å (N–H···N 171°)", "H14": "1 N at 1.02 Å, facing 1 N at 2.10 Å (N–H···N 164°)", "Cl": "1 H at 2.15 Å (bonded to another atom) and 1 Pr at 2.88 Å"}, "shortest_distances_of_other_pairs_Å": {"Pr–C": 3.08}, "lowest_mixture_of_other_formulas": [{"formula": "NH4CH2O2N", "space_group": "Ibam", "share_of_atoms": 0.282, "formation_energy_eV_per_atom": -0.731, "structure_is_from": "the Materials Project"}, {"formula": "C3H6N6", "space_group": "P2_1/c", "share_of_atoms": 0.192, "formation_energy_eV_per_atom": -0.23}, {"formula": "Pr(CO3)(OH)", "space_group": "P2_12_12_1", "share_of_atoms": 0.179, "formation_energy_eV_per_atom": -2.358, "structure_is_by_analogy": true}, {"formula": "NH4Cl", "space_group": "P-43m", "share_of_atoms": 0.154, "formation_energy_eV_per_atom": -0.706, "structure_is_from": "the Materials Project"}, {"formula": "N2", "space_group": "P4_2/mnm", "share_of_atoms": 0.103, "formation_energy_eV_per_atom": -0.047, "structure_is_from": "the Materials Project"}, {"formula": "C", "share_of_atoms": 0.09}], "energy_above_that_mixture_meV_per_atom": 208}, "structure": {"cell": {"a": 8.941, "b": 9.946, "c": 9.567, "alpha": 66.59, "beta": 72.77, "gamma": 86.95}, "sites": [["Pr", "2i", 0.1038, 0.0637, 0.1656], ["C", "2i", 0.0759, 0.7952, 0.5419], ["C", "2i", 0.1224, 0.7707, 0.0226], ["C", "2i", 0.1585, 0.6675, 0.6345], ["C", "2i", 0.2385, 0.6734, 0.0971], ["C", "2i", 0.3005, 0.0302, 0.5853], ["C", "2i", 0.3234, 0.5626, 0.4419], ["C", "2i", 0.3731, 0.5526, 0.909], ["O", "2i", -0.0202, 0.8543, 0.6209], ["O", "2i", 0.0855, 0.7503, 0.9157], ["O", "2i", 0.0684, 0.8688, 0.0722], ["O", "2i", 0.115, 0.8342, 0.3932], ["O", "2i", 0.1692, 0.069, 0.6883], ["O", "2i", 0.2838, 0.1278, 0.8915], ["N", "2i", 0.1136, 0.4318, 0.6276], ["N", "2i", 0.1922, 0.4224, 0.1309], ["N", "2i", 0.1842, 0.3595, 0.5452], ["N", "2i", 0.1998, 0.561, 0.5649], ["N", "2i", 0.241, 0.3452, 0.0484], ["N", "2i", 0.2752, 0.5539, 0.0466], ["N", "2i", 0.3139, 0.435, 0.4289], ["N", "2i", 0.3539, 0.42, 0.9098], ["N", "2i", 0.4376, 0.6711, 0.355], ["N", "2i", 0.468, 0.6663, 0.7909], ["H", "2i", 0.0845, 0.6108, 0.7564], ["H", "2i", 0.1567, 0.1761, 0.6289], ["H", "2i", 0.1856, 0.6272, 0.226], ["H", "2i", 0.2381, 0.1039, 0.8216], ["H", "2i", 0.2663, 0.7121, 0.6374], ["H", "2i", 0.2717, 0.0331, 0.4812], ["H", "2i", 0.3462, 0.7397, 0.0673], ["H", "2i", 0.3284, 0.9204, 0.6539], ["H", "2i", 0.3809, 0.0776, 0.8886], ["H", "2i", 0.4021, 0.107, 0.547], ["H", "2i", 0.407, 0.7755, 0.334], ["H", "2i", 0.447, 0.3607, 0.2913], ["H", "2i", 0.4978, 0.7501, 0.8153], ["H", "2i", 0.4798, 0.3422, 0.7377], ["Cl", "2i", 0.4219, 0.0409, 0.1806]], "relaxed_in": "r²SCAN+rVV10", "before_relaxation": {"source": "a measured one from the Crystallography Open Database", "space_group": "P-1", "cell": {"a": 8.963, "b": 10.197, "c": 10.199, "alpha": 65.14, "beta": 70.43, "gamma": 84.41}, "sites": [["Pr", "2i", 0.1059, 0.0586, 0.181], ["C", "2i", 0.0927, 0.7968, 0.5461], ["C", "2i", 0.1222, 0.7795, 0.0445], ["C", "2i", 0.181, 0.6688, 0.6273], ["C", "2i", 0.2346, 0.6657, 0.1023], ["C", "2i", 0.3076, 0.036, 0.5872], ["C", "2i", 0.3343, 0.5656, 0.4348], ["C", "2i", 0.3624, 0.5493, 0.9162], ["O", "2i", 0.0028, 0.856, 0.6277], ["O", "2i", 0.0737, 0.78, 0.9426], ["O", "2i", 0.087, 0.8673, 0.106], ["O", "2i", 0.1189, 0.8358, 0.4061], ["O", "2i", 0.1661, 0.0706, 0.6841], ["O", "2i", 0.2682, 0.1293, 0.9042], ["N", "2i", 0.1305, 0.4367, 0.6293], ["N", "2i", 0.1755, 0.4236, 0.1308], ["N", "2i", 0.1953, 0.3663, 0.5462], ["N", "2i", 0.219, 0.5652, 0.5591], ["N", "2i", 0.2266, 0.3464, 0.0529], ["N", "2i", 0.2599, 0.5526, 0.0464], ["N", "2i", 0.3221, 0.4418, 0.4237], ["N", "2i", 0.3436, 0.4203, 0.9175], ["N", "2i", 0.4465, 0.6738, 0.3409], ["N", "2i", 0.4629, 0.6575, 0.8043], ["H", "2i", 0.1162, 0.6199, 0.7335], ["H", "2i", 0.162, 0.1618, 0.639], ["H", "2i", 0.1934, 0.6207, 0.2131], ["H", "2i", 0.227, 0.12, 0.845], ["H", "2i", 0.2784, 0.7052, 0.6248], ["H", "2i", 0.2873, 0.0368, 0.5003], ["H", "2i", 0.3363, 0.7136, 0.0732], ["H", "2i", 0.3386, 0.9418, 0.6435], ["H", "2i", 0.352, 0.084, 0.89], ["H", "2i", 0.3914, 0.1066, 0.5532], ["H", "2i", 0.419, 0.757, 0.337], ["H", "2i", 0.472, 0.361, 0.267], ["H", "2i", 0.479, 0.736, 0.81], ["H", "2i", 0.489, 0.341, 0.734], ["Cl", "2i", 0.4255, 0.0474, 0.1769]]}}, "measured": ["Measured at 291 K: a = 8.963 Å, b = 10.197 Å, c = 10.199 Å, α = 65.14°, β = 70.43° and γ = 84.41° (Li et al., Crystal Growth & Design, 2010; COD 4502250). The relaxed volume is 6.6% smaller. In the measured cell, the relaxed fractional coordinates put the farthest atom 0.47 Å from its measured place."], "notes_on_the_results": {"notes": ["DFT reaches this structure both by itself and after a learned potential has taken the relaxation's first steps. No distortion of lower symmetry was looked for, except any that an order of spins or orbitals brings, so the crystal may be unstable against one.", "The crystal's relaxation moved far from the starting structure.", "Its volume ends 7% smaller and its cell's c ends 6% shorter than in the measured structure from which it began. The calculation leaves out thermal and zero-point expansion.", "Through its 7 O, 1 N and 1 Cl, Pr shares an edge with 1 Pr. That count leaves out C.", "The strongest bonds, judged by their lengths, form layers, and the shortest contact between those is N–H at 1.86 Å. Between atoms other than H it is N–N at 2.88 Å.", "The formation energy is relative to double hcp Pr, graphite, O₂ molecules, N₂ molecules, H₂ molecules and Cl₂ molecules.", "No moments survive from a start with parallel spins.", "The band gap is direct, at the zone-boundary point k = (0, 0.5, 0). The conduction bands are as low at Γ, to within 0.01 eV. Here k is in the reciprocal axes of the conventional cell."]}, "run_times": {"relaxation_and_ground_state": ["The learned potential PET-OMat, first guess at the structure, which DFT may not use (78 atoms): 44 s on 4 vCPUs (AMD EPYC).", "Our DFT code, r²SCAN+rVV10 single point, 2 runs (78 atoms, spin-polarised): 22 s (18 k-points) and 24 s (12 k-points) on 16 vCPUs (AMD EPYC).", "Our DFT code, r²SCAN+rVV10 relaxation, 5 runs (78 atoms): from 14 s (18 k-points, 2 steps) to 68 s (12 k-points, 16 steps) on 16 vCPUs (AMD EPYC), summing to 3.2 min.", "Our DFT code, r²SCAN+rVV10 single point with band energies, 2 runs (78 atoms, 18 k-points): 25 s (bands at 32 k-points) and 39 s (bands at 69 k-points) on 16 vCPUs (AMD EPYC).", "Together these used 83 vCPU-minutes."]}}